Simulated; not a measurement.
{"formula": "InAs", "space_group": "F-43m", "property": "point defect", "of": {"defect": "Ge on In's site"}, "method": {"name": "r²SCAN+rVV10 supercell at one k-point, searched from several starting structures in PBEsol, corrected for its size, and set against HSE06's band edges, with the energies of the states that are stable or nearly so from a larger supercell of 128 atoms", "program": "VASP 6.6.1, with our DFT code for the band edges and the permittivity, and pydefect 0.10.1 for the correction", "known_error": "Twenty donors' levels were 0.15 eV from measured ones on average, but the seven deeper than 0.1 eV were 0.4 off and the worst 1.4; formation energies were 0.5 eV off for Schottky and Frenkel pairs, nearly all in halides, and a like calculation of neutral oxygen vacancies was 0.8 eV off; those tests had no larger supercell. This method failed a later check on impurities in Ge, which was that check's only host with a gap under 1 eV. It missed 7 of 21 measured levels, and we allowed at most a fifth. With each missed one put at a band edge, it was off by 24% of the gap on average, and a guess of mid-gap by 23%. That leaves out 9 more, which it hadn't settled or hadn't been run for."}, "notes": ["Charges from +1 to −1 were calculated, in a supercell of 54 atoms whose images lie 12.9 Å apart. There, at one mean-value k-point, away from Γ, VASP relaxed nine defect structures with PBEsol, and then, with r²SCAN+rVV10, the best at each charge that the defect held. A relaxation stops, often at its first step in the second functional, once it is predicted to gain under 4 meV more in the first or 8 meV in the second, and that gain is counted. One that runs out of steps may have up to 50 meV left. The size correction (after Kumagai and Oba) uses a static permittivity of 14.9, from our DFT code's perturbation theory with r²SCAN. That functional gives this crystal a direct gap of only 0.15 eV, so the permittivity is a rough one, from a coarse k-mesh that avoids the points of high symmetry."], "caution": "Some of these results are doubtful; see the notes after them.", "structure": {"cell": {"a": 6.082}, "sites": [["In", "4a", 0, 0, 0], ["As", "4c", 0.25, 0.25, 0.25]], "relaxed_in": "r²SCAN+rVV10", "starting_structure": "a measured one from the Crystallography Open Database"}, "values": {"host_band_gap_eV": 0.43, "stable_charges": [1, 0], "transition_levels": [{"charges": "+1/0", "above_valence_band_eV": 0.42, "below_conduction_band_eV": 0.0, "kind": "shallow donor"}], "formation_energy_with_fermi_level_at_valence_band_top_eV": {"+1": -0.14, "0": 0.29}, "formation_energy_with_fermi_level_in_mid_gap_eV": 0.08, "growth_for_these_energies": {"favours_the_defect": "most", "chemical_potentials_from_elements_at_0_K_eV": {"Ge": -0.05, "In": -0.66}, "in_equilibrium_with": ["solid GeAs from the Materials Project"]}}, "ground_state": {"method": "r²SCAN+rVV10", "program": "our DFT code", "energy_above_hull_meV_per_atom": 0, "magnetic_order": "none"}, "notes_on_the_results": {"notes": ["Aligned by the mean electrostatic potential, HSE06's valence-band top lies 0.14 eV below r²SCAN+rVV10's, and its conduction-band bottom 0.16 eV above r²SCAN+rVV10's, whose gap is 0.13 eV with the supercell's settings. Unless it is said below, a deep level stays put while those edges move, so its depth changes by that edge's shift.", "With r²SCAN+rVV10, VASP also relaxed the states that are stable or nearly so in a larger supercell, of 128 atoms whose images lie 17.2 Å apart, and corrected them likewise. That changed their energies by −0.06 eV at +1. The results include those changes, while the structures and any other state's energy are the first cell's. Counting from the valence-band top, the first cell alone gave (+1/0) shallow, under 0.01 eV from the conduction-band bottom by a hydrogen-like model.", "The level (+1/0) is shallow: no deeper state of its electron was found by a search that began in PBEsol, and a hydrogen-like model with a calculated band mass of 0.046 free-electron masses binds it by under 0.01 eV.", "At a charge of +1, it has 4 As at 2.50 Å, where In had 4 As at 2.63 Å.", "With the Fermi level at the valence-band top, the formation energy is 2.22 eV at a charge of −1. By these runs that charge is never stable, and in a larger cell the defect may not keep it.", "With the Fermi level less than 0.14 eV above the valence-band top its energy is below zero, so it would form until it had pushed the Fermi level back.", "With so narrow a gap in r²SCAN the bands are far from parabolic, so the band mass is rough, and so is a shallow level's depth. Only the nearest neighbours are listed, so longer bonds may be left out.", "The functionals r²SCAN+rVV10, HSE06 and DD-RSH-CAM agree that this defect can turn positive (a donor level), and that it is stable at a charge of +1 and 0. A level counts here however deep it is, and needn't dope the crystal. The one level that can be compared is (+1/0): r²SCAN+rVV10, HSE06 and DD-RSH-CAM make it shallow by the same hydrogen-like model, and differ by 2% of the gap. These results aren't independent: each hybrid starts from r²SCAN+rVV10's structures and spins and tries no other charge, and r²SCAN+rVV10 takes HSE06's band edges.", "Across a series of dopants on In's site in this crystal, r²SCAN+rVV10 and HSE06 only partly agree on the trend of the levels that both give as values. Among 14 dopants, 27 pairs of those levels have the same charges and lie at least 5% of the gap apart in some functional, and both put 20 of these pairs in the same order. That leaves out any level that one of them doesn't settle, on which they may agree less. On whether a dopant can turn positive, negative, both or neither anywhere in the gap, they agree for 20 of the 21 whose stable charges both give. DD-RSH-CAM has too few of those levels to be compared.", "The remaining notes are on the crystal's structure and ground state.", "In r²SCAN+rVV10, a gap as narrow as this crystal's is often half the real one, or less."]}, "run_times": {"this_property": ["Our DFT code, r²SCAN single point, 2 runs (2 atoms): 2 s (6×6×6 k-mesh) and 6 s (9×9×9 k-mesh) on 4 vCPUs (AMD EPYC 9R45).", "Our DFT code, r²SCAN single point with band energies, 4 runs (2 atoms, 7×7×7 k-mesh): from 3 s (bands at 2 k-points) to 5 s (bands at 4 k-points) on 4 vCPUs, summing to 16 s.", "Our DFT code, HSE06 single point with band energies, 2 runs (2 atoms, 7×7×7 k-mesh): 5 s (bands at 1 k-point) and 17 s (bands at 2 k-points) on 16 vCPUs (AMD EPYC).", "Our DFT code, r²SCAN DFPT permittivity and Born charges with their ground state (2 atoms, 5×5×5 k-mesh): 16 s on 4 vCPUs (Intel Xeon Platinum 8488C).", "Our DFT code, r²SCAN DFPT Γ-point phonons with their ground state (2 atoms, 5×5×5 k-mesh): 31 s on 4 vCPUs (Intel Xeon Platinum 8259CL).", "pydefect, finite-size charge corrections, 12 runs: 2 to 4 s each on 4 vCPUs (AMD EPYC), summing to 32 s.", "Its runs, timed or not, include those on the perfect crystal, and any on an element, but not those behind its hull of competing phases."]}}